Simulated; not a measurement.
{"formula": "Sc2Se2S", "space_group": "C2/m", "property": "spin–orbit splittings at the band edges", "method": {"name": "r²SCAN with spin–orbit coupling", "program": "dft", "known_error": "In our tests on 11 semiconductors with no atom heavier than tellurium, r²SCAN's split-off energies were typically 5% under the measured ones (in Carrier and Wei, arXiv:cond-mat/0403409), while its gaps are usually too narrow, and its spin splittings have had only one test against measurement (Sakano et al., arXiv:1205.3005)."}, "notes": ["The bands, and so the gap, were made self-consistent with spin–orbit coupling, with no atom moved.", "The crystal has an inversion, which with time reversal keeps every level twofold, so no band's spins are split.", "Coordinates of k are in the reciprocal axes of the conventional cell."], "structure": {"cell": {"a": 6.526, "b": 11.458, "c": 6.487, "beta": 107.19}, "sites": [["Sc", "2a", 0, 0, 0], ["Sc", "2d", 0, 0.5, 0.5], ["Sc", "4g", 0, 0.3375, 0], ["Se", "8j", 0.2423, 0.164, 0.2519], ["S", "4i", 0.2745, 0, 0.7683]], "relaxed_in": "r²SCAN", "starting_structure": "a calculated one, made by putting other elements into a structure from the Materials Project or the Crystallography Open Database and relaxing it with the learned potential PET-OMat"}, "values": {"r²SCAN_gap_without_the_coupling_eV": 1.01, "r²SCAN_gap_with_the_coupling_eV": 0.91, "valence_top_at": "Γ", "conduction_bottom_at": "zone-boundary point k = (0.5, 0.5, −0.5)", "valence_split_off_energy_eV": 0.35, "valence_spin_splitting_meV": 0, "valence_spin_splitting_coefficient_α_eV_Å": 0, "conduction_spin_splitting_meV": 0, "conduction_spin_splitting_coefficient_α_eV_Å": 0}, "ground_state": {"method": "r²SCAN", "program": "dft", "energy_above_hull_meV_per_atom": 8, "magnetic_order": "none"}, "notes_on_the_results": {"notes": ["Without the coupling, the valence edge at Γ has three levels within 59 meV. With it, the second pair of levels there lies 33 meV lower than the first, and the third 365 meV lower. That fits one threefold level which the crystal field has split, with a split-off energy of 347 meV, though the levels' orbitals weren't examined.", "Without the coupling, the conduction edge isn't a threefold level that lies clear of the other bands, so it gets no split-off energy.", "The remaining notes are on the crystal's structure and ground state.", "At its size, the gap in r²SCAN is typically 20 to 40% too narrow, by our tests, and can be under half the real one."]}, "run_times": {"this_property": ["r²SCAN+SOC single point with band energies (10 atoms, 36 k-points, with a search for the band edges): 4.2 min on 16 vCPUs (AMD EPYC)."]}}